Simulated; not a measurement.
{"formula": "BaLaMg17", "space_group": "R3m", "property": "orbital make-up of the electronic states", "method": {"name": "r²SCAN, with Löwdin's projections of the states", "program": "our DFT code", "known_error": "In our tests on 61 crystals, our DFT code and VASP agreed within 0.05 eV on a centre and 1 point on a share nine times in ten, but another choice of orbitals often changes a share by 10 to 60% of itself, and typically moves a centre by 0.1 eV, or by 0.3 for an early metal's d and 0.7 for a metal's p."}, "notes": ["Our DFT code projects the states on free atoms' orbitals, made orthogonal by Löwdin's method, and our own script averages over energy, so counts and shares are approximate.", "A shell's centre is the mean energy of the middle 80% of its filled states, over all its element's atoms, and its marks are the means around their 10% and 90% points. Its count includes its share of the bonds, so a formally empty shell has one too.", "Energies are from the Fermi level, and states are counted down to −12 eV, or −17 for Ba 5p and La 5d. A shell may have gaps between its marks, so its centre is a mean and needn't be a level. Weight in a distant band can pull a mark far out, and the centre too.", "Densities of states are of both spins, and are converged to about 5%, except beside narrow peaks and in dips. Those at the Fermi level are averaged over about 0.1 eV, so beside a steep edge they take in its tail.", "The empty d shell of Ba is projected on for the shares, and not for the counts.", "The d shells of Ba and La are wide enough to take in part of the neighbours' states, so their weight in the filled states and at the Fermi level can be too high.", "The f shell of La is empty in the free atom, so its count is mixed in from other states, and its weight in the filled states and at the Fermi level depends much on the projection.", "These states are calculated without spin–orbit coupling, which would split Ba 5p."], "caution": "Some of these results are doubtful; see the notes after them.", "structure": {"cell": {"a": 10.468, "c": 15.395}, "sites": [["Ba", "3a", 0, 0, 0.0008], ["La", "3a", 0, 0, 0.3303], ["Mg", "3a", 0, 0, 0.563], ["Mg", "3a", 0, 0, 0.7592], ["Mg", "9b", 0.1658, 0.8342, 0.4955], ["Mg", "9b", 0.1673, 0.8327, 0.1495], ["Mg", "9b", 0.1702, 0.8298, 0.844], ["Mg", "18c", 0.0392, 0.3702, 0.3296]], "relaxed_in": "r²SCAN", "starting_structure": "a calculated one from the Alexandria database"}, "values": {"filled_shells": {"Ba 5p": {"electrons_per_atom": 6.0, "centre_eV": -13.69, "lower_mark_eV": -13.7, "upper_mark_eV": -13.6}, "La 5d": {"electrons_per_atom": 3.1, "centre_eV": -1.11, "lower_mark_eV": -3.1, "upper_mark_eV": -0.2}, "La 4f": {"electrons_per_atom": 0.1, "centre_eV": -0.73, "lower_mark_eV": -2.3, "upper_mark_eV": -0.1}}, "states_at_the_fermi_level_per_eV_per_atom": 0.48, "mean_states_per_eV_per_atom_in_ranges_from_the_fermi_level": {"−1.5 to 0 eV": 0.51, "−0.3 to 0 eV": 0.51, "0 to 0.3 eV": 0.38, "0 to 1.5 eV": 0.53}, "shares_at_the_fermi_level_percent": {"La 5d": 16, "Ba 5d": 15, "La 4f": 1, "the rest": 69}, "states_at_the_fermi_level_per_eV_per_atom_of_its_element": {"Ba 5d": 1.33, "La 5d": 1.43, "La 4f": 0.12}}, "ground_state": {"method": "r²SCAN", "program": "our DFT code", "energy_above_hull_meV_per_atom": 3, "magnetic_order": "none"}, "notes_on_the_results": {"notes": ["Within 1.5 eV of the Fermi level the density of states, per eV and atom and averaged over about 0.1 eV, is highest (1.71) at the upper end of that range. Within 1.5 eV of the Fermi level it is lowest (0.30) at +0.50 eV.", "The rest of the states lies in shells that aren't named, such as most elements' outer s, or in no orbital, as between the atoms. At the Fermi level it is so large that the named shells are a poor description. Most metals' empty p shells aren't projected on, so their neighbours' counts and shares take in part of that weight."]}, "run_times": {"this_property": ["Our DFT code, r²SCAN single point with density of states, 2 runs (19 atoms, 5×5×5 k-mesh, 9×9×9 k-mesh for the density of states): 64 to 66 s each on 16 vCPUs (AMD EPYC).", "Of these, the runs added for the analysis of the shells (methods run: r²SCAN) used 18 vCPU-minutes.", "Of these, the runs added for the analysis of the Fermi level (methods run: r²SCAN) used 17 vCPU-minutes.", "A calculation may also rest on runs that weren't added for it."]}}